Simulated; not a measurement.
{"formula": "Ca2Ag3", "space_group": "R-3m", "property": "relaxed structure and formation energy", "method": {"name": "r²SCAN", "program": "dft", "known_error": "On alloys and other crystals with few anions or none in our tests, it missed measured formation enthalpies by 0.05 eV per atom and volumes by 1.5% on average. Its competing phases and elements may have used any of our builds. Put on one zero, their energies agreed within 0.13 meV per atom in nine of ten, but about one magnetic run in fifty ended in another state."}, "notes": ["A learned potential took the relaxation's first steps, and DFT finished it. No distortion of lower symmetry was looked for, except any that an order of spins or orbitals brings, so the crystal may be unstable against one.", "The hull is built from a list of measured and predicted phases of these elements, in the same method. Most of those were relaxed by a learned potential and then loosely by DFT, which in a few left the potential's cell as it was.", "In our tests the cohesive energies of 22 transition metals missed by 0.4 eV per atom on average, and a compound carries its elements' errors in proportion.", "The states at the Fermi level are averaged over about 0.1 eV.", "A label such as Ag1 counts that element's sites, in the structure's order.", "The formation energy is relative to fcc Ca and fcc Ag."], "structure": {"cell": {"a": 4.704, "c": 19.92}, "sites": [["Ca", "6c", 0, 0, 0.4093], ["Ag", "3a", 0, 0, 0], ["Ag", "6c", 0, 0, 0.1531]], "relaxed_in": "r²SCAN", "before_relaxation": {"source": "a calculated one from the Alexandria database", "space_group": "R-3m", "cell": {"a": 4.795, "c": 19.488}, "sites": [["Ca", "6c", 0, 0, 0.4092], ["Ag", "3a", 0, 0, 0], ["Ag", "6c", 0, 0, 0.156]]}}, "values": {"formation_energy_eV_per_atom": -0.212, "energy_above_hull_meV_per_atom": 78, "cohesive_energy_eV_per_atom": 2.77, "band_gap_eV": 0.0, "states_at_fermi_level_per_eV_per_atom": 0.41, "unenhanced_sommerfeld_coefficient_mJ_per_K2_per_mol_of_atoms": 0.95, "density_g_per_cm3": 5.27, "volume_Å3_per_atom": 25.45, "magnetic_order": "none", "dimensions_of_bonding": 3, "is_polar": false, "nearest_neighbours_Å": {"Ag–Ag": 2.77, "Ca–Ag": 3.11}, "neighbours": {"Ca": "9 Ag (3 at 3.11, 3 at 3.12 and 3 at 3.42 Å) and 1 Ca at 3.61 Å", "Ag1": "2 Ag at 3.05 Å and 6 Ca at 3.11 Å", "Ag2": "4 Ag (3 at 2.77 and 1 at 3.05 Å) and 6 Ca (3 at 3.12 and 3 at 3.42 Å)"}, "lowest_mixture_of_other_formulas": [{"formula": "CaAg2", "space_group": "Imma", "share_of_atoms": 0.6, "formation_energy_eV_per_atom": -0.28, "structure_is_from": "the Materials Project"}, {"formula": "CaAg", "space_group": "Cmcm", "share_of_atoms": 0.4, "formation_energy_eV_per_atom": -0.306, "structure_is_from": "the Materials Project"}], "energy_above_that_mixture_meV_per_atom": 78}, "notes_on_the_results": {"notes": ["Another structure of this formula, one from Alexandria in space group Cmce, lies 46 meV per atom below the crystal. That structure has a formation energy of −0.258 eV per atom and 24.6 Å³ per atom, and is listed with 10 atoms in its primitive cell. On its own mesh of k-points, that structure's gap is zero in r²SCAN.", "No lower state came from starting with parallel or opposed spins."]}, "run_times": {"relaxation_and_ground_state": ["The learned potential PET-MAD, first guess at the structure, which DFT may not use (5 atoms): 12 s on 4 vCPUs (AMD EPYC).", "r²SCAN single point, 9 runs: from 3 s (5 atoms, 256 k-points, light settings) to 19 s (10 atoms, 128 k-points, spin-polarised, light settings) on 4 vCPUs, summing to 93 s.", "r²SCAN single point, 2 runs (10 atoms, 128 k-points, spin-polarised, light settings): 5 to 14 s each on 16 vCPUs.", "r²SCAN relaxation (5 atoms, 320 k-points, 6 steps): 9 s on 4 vCPUs (AMD EPYC).", "r²SCAN relaxation (5 atoms, 864 k-points, 4 steps): 5 s on 16 vCPUs (AMD EPYC).", "r²SCAN single point with band energies (5 atoms, 392 k-points, bands at 168 k-points): 27 s on 4 vCPUs (Intel Xeon).", "Together these used 16 vCPU-minutes."]}}